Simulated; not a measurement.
{"formula": "LuAl2", "space_group": "Fd-3m", "property": "relaxed structure and ground state", "method": {"name": "PBE", "program": "dft", "in_general": "The crystal is relaxed with density functional theory in a plane-wave PAW code, using PBE, a GGA functional, with spin. DFT starts from a learned potential's guess (PET-MAD or PET-OMat) where that lies near the starting structure, and from the starting structure too where the guess goes far. A few collinear magnetic orders are tried wherever a moment survives, and the relaxation keeps the starting symmetry unless such an order lowers it. All this is at 0 K, for perfectly ordered crystals, without zero-point energy, spin–orbit coupling, a Hubbard U or long-range dispersion forces."}, "structure": {"origin_choice": 2, "cell": {"a": 7.747}, "sites": [["Lu", "8a", 0.125, 0.125, 0.125], ["Al", "16d", 0.5, 0.5, 0.5]], "relaxed_in": "PBE", "starting_structure": "a calculated one from the Materials Project", "before_relaxation": {"space_group": "Fd-3m", "origin_choice": 2, "cell": {"a": 7.712}, "sites": [["Lu", "8a", 0.125, 0.125, 0.125], ["Al", "16d", 0.5, 0.5, 0.5]]}}, "values": {"volume_Å3_per_atom": 19.37, "density_g_per_cm3": 6.54, "formation_energy_eV_per_atom": -0.481, "band_gap_eV": 0.0, "magnetic_order": "none"}, "notes_on_the_results": {"notes": ["Relaxed LuAl₂: space group Fd-3m, 6 atoms in the primitive cell, 19.37 Å³ per atom, 6.54 g/cm³", "Neighbours: Lu has 12 Al at 3.21 Å and 4 Lu at 3.35 Å. Al has 6 Al at 2.74 Å and 6 Lu at 3.21 Å [icosahedron].", "Formation energy: −0.481 eV per atom, from hcp Lu (space group P6_3/mmc) and fcc Al (space group Fm-3m).", "Magnetism: no moments. No lower state came from starting with parallel or opposed spins.", "Band gap (PBE): none, so it is a metal. The density of states at the Fermi level, averaged over about 0.1 eV, is 0.63 per eV per atom."]}, "run_times": {"this_calculation": ["PBE single point, 12 runs: from 3 s (6 atoms, 8×8×8 k-mesh, light settings) to 10 s (12 atoms, 216 k-points, spin-polarised, light settings) on 4 vCPUs (AMD EPYC), summing to 62 s.", "PBE relaxation (6 atoms, 7×7×7 k-mesh, 4 steps): 5 s on 4 vCPUs (AMD EPYC).", "PBE single point with band energies (6 atoms, 7×7×7 k-mesh, bands at 72 k-points): 5 s on 4 vCPUs (AMD EPYC).", "Together these used 4.8 vCPU-minutes."]}}